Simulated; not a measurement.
{"formula": "Bi3AsTe6", "space_group": "R3m", "property": "Seebeck coefficient against doping and temperature", "of": {"carriers": "electrons"}, "method": {"name": "Boltzmann equation at a constant relaxation time, on HSE06's bands with spin–orbit coupling, as our own script fitted them to its levels and r²SCAN's", "program": "The DFT code and BoltzTraP2 26.3.1", "known_error": "In our tests on five undoped semimetals at 300 K, it had the wrong sign in two, and missed the measured coefficients by 8 to 79 μV/K, while it gave another, Fe₂VAl, a false gap of about 1 eV. In later tests with the DFT code on ScAs and WSi₂, whose bands overlap by over 1 eV, it had the right signs, and missed their small coefficients by up to 7 μV/K. In our tests on 16 doped crystals with gaps under 1 eV in r²SCAN, it missed 66 measured coefficients by 20 μV/K in the median, and nine in ten by under 70. Our checks add no k-points between the lines that a note describes, so a value can occasionally be off by several times what they show, above all where many bands cross near an edge, as in a supercell."}, "notes": ["Each mass is that of one parabolic band with as many electrons and the same conductivity or Seebeck coefficient. Those are of the electrons alone, and count the undoped crystal's own among them.", "While one sign of carrier conducts, the coefficient depends on how the relaxation time changes with energy, and not on its length. The second set of values has scattering in proportion to the density of states, which in doped crystals missed measurements by more, nearly always falling short, and sometimes had the wrong sign.", "Doping only moves the Fermi level in the static crystal's bands, which is crude at 10²¹ per cm³. Phonon drag and polarons are left out, and whether the crystal can be so doped or so heated isn't calculated.", "The remaining notes are on the crystal's structure and ground state.", "Without spin–orbit coupling, the gap in r²SCAN+rVV10 of a compound of Pb, Bi or Po can be far wider than the real one, as it is in PbTe and Bi₂Te₃.", "With spin–orbit coupling a gap in r²SCAN+rVV10 is usually too narrow, so it needn't be nearer the real one than the gap without."], "caution": "Some of these results are doubtful; see the notes after them.", "structure": {"cell": {"a": 4.304, "c": 62.139}, "sites": [["Bi", "3a", 0, 0, 0], ["Bi", "3a", 0, 0, 0.1056], ["Bi", "3a", 0, 0, 0.506], ["As", "3a", 0, 0, 0.6049], ["Te", "3a", 0, 0, 0.2009], ["Te", "3a", 0, 0, 0.2998], ["Te", "3a", 0, 0, 0.4107], ["Te", "3a", 0, 0, 0.6952], ["Te", "3a", 0, 0, 0.8058], ["Te", "3a", 0, 0, 0.9148]], "relaxed_in": "r²SCAN+rVV10", "starting_structure": "a calculated one, made by putting other elements into a structure from the Materials Project or the Crystallography Open Database and relaxing it with the learned potential PET-OMat"}, "values": {"net_doping_per_cm3": [1e+18, 1e+19, 1e+20, 1e+21], "seebeck_coefficient_microvolt_per_K": {"300 K": [-52, -97, -55, null], "600 K": [-5, -71, -91, null], "900 K": [-14, -39, -109, null]}, "seebeck_coefficient_with_scattering_by_density_of_states_microvolt_per_K": {"300 K": [-163, -42, -36, null], "600 K": [-84, -69, -33, null], "900 K": [-68, -65, -40, null]}, "seebeck_coefficient_by_axis_microvolt_per_K": {"a": {"300 K": [-75, -97, -54, null], "600 K": [-25, -85, -89, null], "900 K": [-33, -55, -109, null]}, "c": {"300 K": [null, null, -78, null], "600 K": [221, 140, -115, null], "900 K": [171, 143, -118, null]}}, "conductivity_over_relaxation_time_1e18_per_ohm_m_s": {"300 K": [0.63, 2.1, 11, null], "600 K": [2.5, 2.9, 11, null], "900 K": [5.2, 5.4, 10, null]}, "conductivity_over_relaxation_time_by_axis_1e18_per_ohm_m_s": {"a": {"300 K": [0.88, 3.0, 16, null], "600 K": [3.5, 4.0, 15, null], "900 K": [7.1, 7.4, 15, null]}, "c": {"300 K": [null, null, 1.4, null], "600 K": [0.64, 0.5, 1.4, null], "900 K": [1.4, 1.3, 1.6, null]}}, "undoped_seebeck_coefficient_microvolt_per_K": {"300 K": 17, "600 K": 4, "900 K": -12}, "undoped_seebeck_coefficient_with_scattering_by_density_of_states_microvolt_per_K": {"300 K": -164, "600 K": -85, "900 K": -68}, "undoped_seebeck_coefficient_by_axis_microvolt_per_K": {"a": {"300 K": -11, "600 K": -17, "900 K": -30}, "c": {"300 K": 302, "600 K": 227, "900 K": 173}}, "undoped_conductivity_over_relaxation_time_1e18_per_ohm_m_s": {"300 K": 0.58, "600 K": 2.5, "900 K": 5.2}, "undoped_conductivity_over_relaxation_time_by_axis_1e18_per_ohm_m_s": {"a": {"300 K": 0.79, "600 K": 3.5, "900 K": 7.1}, "c": {"300 K": 0.16, "600 K": 0.66, "900 K": 1.4}}, "undoped_carriers_of_each_sign_per_cm3": {"300 K": 1.5e+18, "600 K": 9.8e+18, "900 K": 2.8e+19}, "fermi_level_above_the_conduction_band_bottom_eV": {"300 K": [-0.01, 0.06, 0.23, null], "600 K": [0.02, 0.05, 0.21, null], "900 K": [0.04, 0.06, 0.19, null]}, "conductivity_mass_in_electron_masses": {"300 K": [0.12, 0.14, 0.25, null], "600 K": [0.18, 0.19, 0.26, null], "900 K": [0.24, 0.24, 0.29, null]}, "seebeck_mass_in_electron_masses": {"300 K": [0.19, 0.17, 0.4, null], "600 K": [0.24, 0.26, 0.35, null], "900 K": [0.31, 0.32, 0.36, null]}, "highest_power_factor_over_relaxation_time_1e10_W_per_m_K2_s": {"300 K": 4.0, "600 K": 9.1, "900 K": 19}, "doping_at_that_power_factor_per_cm3": {"300 K": 7e+19, "600 K": 8e+19, "900 K": 6e+20}, "seebeck_coefficient_at_that_power_factor_microvolt_per_K": {"300 K": -70, "600 K": -101, "900 K": -75}, "with_a_coefficient_of_at_least_100_microvolt_per_K": {"highest_power_factor_over_relaxation_time_1e10_W_per_m_K2_s": {"300 K": 2.0, "900 K": 13}, "doping_at_that_power_factor_per_cm3": {"300 K": 8e+18, "900 K": 1e+20}, "seebeck_coefficient_at_that_power_factor_microvolt_per_K": {"300 K": -107, "900 K": -101}}, "gap_of_these_bands_eV": 0.07}, "ground_state": {"method": "r²SCAN+rVV10", "program": "dft", "energy_above_hull_meV_per_atom": 21, "magnetic_order": "none"}, "notes_on_the_results": {"notes": ["The bands are r²SCAN's, corrected by a fit to HSE06's own levels at 34 k-points. Near the edges the fit misses a point that is left out of it by about 5 meV, on average.", "The bands have a gap of 0.07 eV, against a gap of 0.06 eV in r²SCAN with spin–orbit coupling. A narrow gap or an overlap can change much with the method, and these results with it. HSE06 was made self-consistent on a thin k-mesh, which can widen a narrow gap by about 0.05 eV.", "The sums count the calculated bands' states within 1.2 eV of the band edges, with BoltzTraP2's limit on the Fermi function's argument (fd._FD_XMAX) set to 60. For the second set, our script finds the mean squared velocity at each energy in bins of 0.005 meV, on up to eight randomly shifted k-meshes.", "BoltzTraP2 interpolated the bands from 1,276 k-points that symmetry leaves distinct, and misses further points near the edges by about 2 meV. The crystal's lattice planes lie up to 20.7 Å apart, so each k-point near a band edge was put on a line of 16 across the zone, at right angles to those planes. As a check, the sums were repeated with lines of half as many, and with a Fourier series that is smoother from one line to the next, and on a coarser mesh of the interpolated bands, each time with other random shifts. That changes the given tables of Seebeck coefficients and conductivities by 4% or less, with a coefficient's size taken as at least 86 μV/K and at most 500. Any that it changes by over 5%, or doesn't give, is null, as is an axis's coefficient wherever its conductivity is. So is any mass or power factor that rests on one, or itself changes by over 10%, or whose best doping isn't settled.", "The undoped crystal's own electrons and holes change the coefficient by 10 μV/K or more up to 10¹⁸ per cm³ at 300 K, up to 10¹⁹ at 600 K and up to 10²⁰ at 900 K, and the second set's often at heavier doping and lower temperature too. Those values hang on the gap, and on giving electrons and holes the same relaxation time.", "The undoped values hang on the gap, and the coefficient above all on the assumption that electrons and holes have the same relaxation time. At 300 and 600 K the two sets disagree even in its sign, so the bands alone don't settle it.", "A Seebeck coefficient is also null where the Fermi level would lie over 0.5 eV beyond the gap, which wasn't calculated.", "The values without an axis are for grains of all orientations side by side. It can conduct under 5% as well along c as it does at best, so the coefficient there is of little use, and a few carriers of the other sign can set it.", "The highest power factor is sought among the dopings of 10¹⁷ to 10²¹ per cm³ that give the coefficient the carriers' own sign, and leave the Fermi level within 0.5 eV of the gap. At 900 K it is still rising at one of those limits. At 300 and 900 K its coefficient is under 100 μV/K in size, so the carriers' own conduction of heat would leave a poor thermoelectric."]}, "run_times": {"this_property": ["r²SCAN single point, 2 runs (10 atoms): 11 s (49 k-points) and 21 s (169 k-points) on 4 vCPUs (AMD EPYC).", "r²SCAN single point with band energies, 2 runs (10 atoms, 100 k-points): 15 s (bands at 3 k-points) and 36 s (bands at 48 k-points) on 4 vCPUs (AMD EPYC).", "r²SCAN+SOC single point with band energies, 18 runs (10 atoms, 64 k-points): from 24 s (bands at 4 k-points) to 5.7 min (bands at 92 k-points) on 16 vCPUs, summing to 43 min.", "Gaussian-process model of a hybrid's correction to the bands, 3 runs: 2 to 3 s each on 4 vCPUs (AMD EPYC), summing to 7 s.", "HSE06+SOC single point with band energies, 3 runs (10 atoms, 16 k-points, light settings): from 2.7 min (bands at 9 k-points) to 3.8 min (bands at 12 k-points) on 32 vCPUs (AMD EPYC), summing to 10 min.", "BoltzTraP2, band interpolation and Boltzmann transport, 4 runs (10 atoms, 24 bands): from 56 s (644 irreducible k-points) to 2.6 min (1,276 irreducible k-points) on 4 vCPUs (AMD EPYC), summing to 6.3 min.", "Together these used 17 vCPU-hours."]}}